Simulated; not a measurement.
{"formula": "GeSi", "space_group": "F-43m", "property": "point defect", "of": {"defect": "Au on Si's site"}, "method": {"name": "DD-RSH-CAM supercell at one k-point, with the atoms relaxed from where r²SCAN left them after a search in PBEsol, and corrected for its size, with r²SCAN's changes of energy in a larger supercell of 128 atoms", "program": "VASP 6.6.1, with our DFT code for the band gap and the permittivities, our DFT code for the step to the valence-band top, and pydefect 0.10.1 for the correction", "known_error": "Only four levels of V to Ni in semiconductors were checked, which were 0.5 eV from measured ones on average and up to 1.2; those tests had no larger supercell, no relaxation in the hybrid and no 4d or 5d guest. This method failed a later check on impurities of many sorts, though it would have passed without the cases in Ge. It missed 6 of 24 measured levels, and we allowed at most a fifth. With each missed one put at a band edge, it was off by 19% of the gap on average, and a guess of mid-gap by 28%. That leaves out 82 more, which it hadn't settled or hadn't been run for. Of the 17 in hosts other than Ge it missed 3, and was off by 14%, against that guess's 25%. Any check of this hybrid's levels against measurement, here or in the notes, used r²SCAN's step from the supercell's highest filled level to the valence-band top. None was repeated with the hybrid's own step, which is used here. That step is calculated in our DFT code, and is taken to be the same in VASP."}, "notes": ["Where Au has a partly filled d or f shell, its levels are less sure, since its starting structures and spins come from semilocal functionals, and a hybrid too can misplace such a shell.", "Each charge's spin was chosen at a k-point that splits degenerate levels, and in PBEsol unless another came close there, so a higher one may be the true one. Only the nearest neighbours are listed, so longer bonds may be left out.", "Spin–orbit coupling is left out, though it is strong in the 5d shell of Au, so any level or spin that involves that shell is less sure."], "caution": "Some of these results are doubtful; see the notes after them.", "values": {"host_band_gap_eV": 1.01, "stable_charges": [1, 0, -1], "transition_levels": [{"charges": "+1/0", "above_valence_band_eV": 0.34, "below_conduction_band_eV": 0.67}, {"charges": "0/-1", "above_valence_band_eV": 0.61, "below_conduction_band_eV": 0.4}], "capture_of_a_carrier": {"charge_before": -1, "captures": "hole", "zero_phonon_line_eV": 0.61, "relaxation_energy_eV": 0.12, "mean_phonon_energy_meV": 30, "huang_rhys_factor": null, "classical_barrier_to_nonradiative_capture_eV": null, "emission_peak_if_radiative_eV": 0.49, "emission_width_at_300_K_eV": 0.19}}, "structure": {"cell": {"a": 5.545}, "sites": [["Ge", "4a", 0, 0, 0], ["Si", "4c", 0.25, 0.25, 0.25]], "relaxed_in": "r²SCAN", "starting_structure": "a calculated one from the Materials Project"}, "ground_state": {"method": "r²SCAN", "program": "our DFT code", "energy_above_hull_meV_per_atom": 13, "magnetic_order": "none"}, "notes_on_the_results": {"notes": ["Charges from +1 to −3 were calculated, in a supercell of 54 atoms whose images lie 11.8 Å apart. There, at one mean-value k-point, away from Γ, VASP relaxed 18 defect structures with PBEsol, and then, with r²SCAN, the best at each charge that the defect held. A relaxation stops, often at its first step in the second functional, once it is predicted to gain under 4 meV more in the first or 8 meV in the second, and that gain is counted. One that runs out of steps may have up to 50 meV left. The size correction (after Kumagai and Oba) uses a static permittivity of 13.0.", "VASP then relaxed the perfect cell and six of the defect's structures in DD-RSH-CAM, on the same lattice. The perfect cell's atoms hardly moved. The valence-band top is the perfect cell's highest level, moved by DD-RSH-CAM's own step from its k-point to the true top, and the gap of 1.0 eV is DD-RSH-CAM's by our DFT code. The step from the perfect cell's highest filled level to the valence-band top is 0.23 eV, by two DD-RSH-CAM runs in our DFT code on r²SCAN's structures: the perfect supercell at its one k-point, and the crystal's own cell on a k-mesh. Having only one k-point shifts that level, usually downwards through the exact exchange, and counting the step from it cancels that error. DD-RSH-CAM's share of exact exchange falls from 100% at short range to 8% at long range, which is the inverse of the crystal's electronic permittivity, and is half way between at 0.4 Å.", "With r²SCAN, VASP also relaxed the states that are stable or nearly so in a larger supercell, of 128 atoms whose images lie 15.7 Å apart, and corrected them likewise. That changed their energies by +0.19 eV at +1, +0.22 eV at 0, +0.21 eV at −1 and +0.02 eV at −2. DD-RSH-CAM wasn't run in that cell, and its energies at those charges are given the same changes.", "As the Fermi level rises through the gap, the defect's charge goes from +1 to 0, then −1. (+1/0) lies 0.34 eV above the valence-band top and 0.67 eV below the conduction-band bottom. (0/−1) lies 0.61 eV above the valence-band top and 0.40 eV below the conduction-band bottom.", "Counting from the valence-band top, the study from r²SCAN's energies, in HSE06's gap of 1.1 eV, has (+1/0) at 0.33 eV; (0/−1) at 0.62 eV. That puts (+1/0) 0.77 eV and (0/−1) 0.48 eV below HSE06's conduction-band bottom. Not all of that study's levels are settled.", "At a charge of −1, it has 4 Ge at 2.42 to 2.47 Å, where Si had 4 Ge at 2.40 Å. At a charge of 0, with one unpaired electron and 59% of the atoms' spin on one Au and three Ge, it has 4 Ge at 2.44 to 2.53 Å, where Si had 4 Ge at 2.40 Å. At a charge of +1, it has 4 Ge at 2.45 to 2.59 Å, where Si had 4 Ge at 2.40 Å.", "The defect's own relaxation in DD-RSH-CAM gained 0.03 eV at +1, 0.02 eV at 0, 0.01 eV at −1, 0.01 eV at −2 and 0.01 eV at −3.", "At a charge of −1 the defect can capture a hole from the valence-band top, which frees 0.61 eV. The atoms then move, by 2.3 amu^½ Å in mass-weighted distance, and give 0.12 eV to phonons, so the emission peaks at 0.49 eV. By the forces that set off that motion, the phonons' mean energy is 30 meV. That makes the band 0.14 eV wide at half its height in the cold, and 0.19 eV at 300 K. The classical barrier to capture and the Huang–Rhys factor are too sensitive to the small forces that were left on the initial structure to be given. Any error in DD-RSH-CAM's gap passes into these energies. Stiff modes rule the phonons' mean energy, so a Huang–Rhys factor made from it would be a lower bound. This isn't the light of a transition within Au's own d or f shells, which wasn't calculated. This hybrid's light wasn't checked against measurement.", "Another form of this crystal is 5 meV per atom lower, so this one may be unstable to a distortion that this supercell can't hold.", "The functionals r²SCAN, HSE06 and DD-RSH-CAM agree that this defect can turn negative (an acceptor level), but not on whether it can also turn positive (a donor level): in r²SCAN it is stable at a charge of 0 and −1; in HSE06 and DD-RSH-CAM at +1, 0 and −1. A level counts here however deep it is, and needn't dope the crystal. In r²SCAN a state at a disputed charge isn't counted, so that difference may not be real. Further charges may be stable in r²SCAN and HSE06. Of the levels that can be compared, (0/−1) differs most: r²SCAN, HSE06 and DD-RSH-CAM put it 56%, 53% and 60% of the way up their gaps, and differ by 7% of the gap. These results aren't independent: each hybrid starts from r²SCAN's structures and spins and tries no other charge, and r²SCAN takes HSE06's band edges.", "The remaining notes are on the crystal's structure and ground state.", "At its size, the gap in r²SCAN is typically 20 to 40% too narrow, by our tests, and can be under half the real one."]}, "run_times": {"this_property": ["Our DFT code, r²SCAN DFPT permittivity and Born charges with their ground state (2 atoms, 7×7×7 k-mesh, 10×10×10 k-mesh for the density and further k-points of its own for the field's response): 20 s on 4 vCPUs (Intel Xeon Platinum 8488C).", "Our DFT code, RPA@r²SCAN dielectric matrix at one q-point with its ground state (2 atoms, 2×2×2 k-mesh, 383 empty bands, 150 eV screening cutoff): 2 s on 4 vCPUs (AMD EPYC).", "Our DFT code, DD-RSH-CAM single point (2 atoms, 7×7×7 k-mesh): 4 s on 16 vCPUs (AMD EPYC).", "Our DFT code, DD-RSH-CAM's screened stand-in single point with band energies (2 atoms, 7×7×7 k-mesh, bands at 3 k-points): 7 s on 16 vCPUs (AMD EPYC).", "Our DFT code, r²SCAN single point (2 atoms, 6×6×6 k-mesh): 2 s on 4 vCPUs (AMD EPYC 9R05).", "Our DFT code, HSE06 single point with band energies (2 atoms, 7×7×7 k-mesh, bands at 3 k-points): 6 s on 16 vCPUs (AMD EPYC).", "Our DFT code, r²SCAN single point with band energies (2 atoms, 432 k-points, bands at 4 k-points): 3 s on 4 vCPUs (Intel Xeon 6975P-C).", "Our DFT code, r²SCAN DFPT Γ-point phonons, permittivity and Born charges with their ground state (2 atoms, 7×7×7 k-mesh, 10×10×10 k-mesh for the density and further k-points of its own for the field's response): 12 s on 4 vCPUs (Intel Xeon 6975P-C).", "pydefect, finite-size charge corrections, 34 runs: 2 to 4 s each on 4 vCPUs (AMD EPYC), summing to 79 s.", "Our DFT code, DD-RSH-CAM single point of the perfect supercell for the step to the valence-band top (54 atoms, 1 k-point): 11 s on 16 vCPUs (Intel Xeon).", "Our DFT code, DD-RSH-CAM single point with band edges for the step to the valence-band top (2 atoms, 576 k-points): 10 s on 16 vCPUs (Intel Xeon).", "Its runs, timed or not, include those on the perfect crystal, and the semilocal search for the defect's structures."]}}